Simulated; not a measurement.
{"formula": "BaYAgSe2S", "space_group": "Cmcm", "property": "band gap", "method": {"name": "HSE06, without phonons or spin–orbit coupling, but for the values that name the coupling", "program": "dft", "known_error": "In our tests on 80 compounds of Cu or Ag, HSE06 missed the measured gap by 0.35 eV on average, and was usually too narrow."}, "notes": ["Coordinates of k are in the reciprocal axes of the conventional cell."], "structure": {"cell": {"a": 4.218, "b": 13.945, "c": 10.44}, "sites": [["Ag", "4c", 0, 0.4714, 0.25], ["Ba", "4c", 0, 0.7413, 0.25], ["Y", "4a", 0, 0, 0], ["Se", "8f", 0, 0.361, 0.0488], ["S", "4c", 0, 0.0733, 0.25]], "relaxed_in": "r²SCAN+rVV10", "starting_structure": "a calculated one from the Open Quantum Materials Database"}, "values": {"band_gap_eV": 2.16, "gap_type": "indirect", "valence_top_at": "Γ", "conduction_bottom_at": "zone-boundary point k = (0, 1, 0)", "least_direct_gap_eV": 2.61, "least_direct_gap_at": "zone-boundary point k = (0, 1, 0)", "band_gap_with_spin_orbit_eV": 2.11}, "ground_state": {"method": "r²SCAN+rVV10", "program": "dft", "energy_above_hull_meV_per_atom": 0, "band_gap_eV": 1.66, "magnetic_order": "none"}, "notes_on_the_results": {"notes": ["The gap with spin–orbit coupling is HSE06's, less the 0.05 eV that the coupling takes from the gap in r²SCAN on this structure."]}, "run_times": {"this_property": ["HSE06 single point with band energies (12 atoms, 48 k-points, bands at 1 k-point): 41 s on 16 vCPUs (AMD EPYC).", "r²SCAN single point, 2 runs (12 atoms): 11 s (48 k-points) and 18 s (144 k-points) on 4 vCPUs (AMD EPYC).", "r²SCAN single point with band energies, 2 runs (12 atoms, 48 k-points): 13 s (bands at 8 k-points) and 21 s (bands at 52 k-points) on 4 vCPUs (AMD EPYC).", "r²SCAN+SOC single point with band energies (12 atoms, 48 k-points, with a search for the band edges over many further k-points): 19 s on 16 vCPUs (AMD EPYC).", "Together these used 20 vCPU-minutes.", "Of these, the runs added for a study of the band edges with spin–orbit coupling (methods run: r²SCAN, r²SCAN+SOC) used 9.3 vCPU-minutes.", "A calculation may also rest on runs that weren't added for it."]}}